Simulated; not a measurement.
{"formula": "Rb3K4LiCl8", "space_group": "C2/m", "property": "relaxed structure and formation energy", "method": {"name": "r²SCAN+rVV10", "program": "dft"}, "notes": ["A learned potential took the relaxation's first steps, and DFT finished it. No distortion of lower symmetry was looked for, except any that an order of spins or orbitals brings, so the crystal may be unstable against one.", "The hull is built from a list of measured and predicted phases of these elements, in the same method. Most of those were relaxed by a learned potential and then loosely by DFT, which in a few left the potential's cell as it was.", "A label such as Rb1 counts that element's sites, in the structure's order.", "The formation energy is relative to bcc Rb, bcc K, bcc Li and Cl₂ molecules.", "Our list of phases has no other structure of this formula, so none was compared.", "The gap of a halide in r²SCAN+rVV10 is typically 25 to 35% too narrow, by our tests."], "caution": "Some of these results are doubtful; see the notes after them.", "structure": {"cell": {"a": 15.365, "b": 8.869, "c": 8.802, "beta": 124.89}, "sites": [["Rb", "2a", 0, 0, 0], ["Rb", "4e", 0.25, 0.25, 0], ["K", "2c", 0, 0, 0.5], ["K", "2d", 0, 0.5, 0.5], ["K", "4f", 0.25, 0.25, 0.5], ["Li", "2b", 0, 0.5, 0], ["Cl", "4i", 0.2475, 0, 0.7382], ["Cl", "4i", 0.255, 0, 0.2649], ["Cl", "8j", 0.0043, 0.2782, 0.2344]], "relaxed_in": "r²SCAN+rVV10", "before_relaxation": {"source": "a calculated one from the Alexandria database", "space_group": "C2/m", "cell": {"a": 15.83, "b": 8.988, "c": 8.976, "beta": 124.39}, "sites": [["Rb", "2a", 0, 0, 0], ["Rb", "4e", 0.25, 0.25, 0], ["K", "2c", 0, 0, 0.5], ["K", "2d", 0, 0.5, 0.5], ["K", "4f", 0.25, 0.25, 0.5], ["Li", "2b", 0, 0.5, 0], ["Cl", "4i", 0.2316, 0, 0.7226], ["Cl", "4i", 0.2544, 0, 0.2635], ["Cl", "8j", 0.0035, 0.2874, 0.2239]]}}, "values": {"formation_energy_eV_per_atom": -2.21, "energy_above_hull_meV_per_atom": 57, "cohesive_energy_eV_per_atom": 3.35, "band_gap_eV": 5.5, "density_g_per_cm3": 2.37, "volume_Å3_per_atom": 30.75, "magnetic_order": "none", "dimensions_of_bonding": 3, "is_polar": false, "nearest_neighbours_Å": {"Li–Cl": 2.82, "K–Cl": 3.06, "Rb–Cl": 3.18}, "neighbours": {"Rb1 and Rb2": "6 Cl at 3.18 to 3.22 Å [RbCl₆ octahedron, angles 79 to 101°]", "K1": "6 Cl (2 at 3.12 and 4 at 3.43 Å) [KCl₆ octahedron]", "K2 and K3": "6 Cl at 3.06 to 3.11 Å [KCl₆ octahedron, angles 79 to 101°]", "Li": "6 Cl (4 at 2.82 and 2 at 3.18 Å) [LiCl₆ octahedron, uneven bonds]", "Cl1": "3 K (2 at 3.07 and 1 at 3.12 Å), 2 Rb at 3.18 Å and 1 Li at 3.18 Å", "Cl2": "3 K (2 at 3.06 and 1 at 3.09 Å) and 3 Rb (2 at 3.19 and 1 at 3.21 Å)", "Cl3": "1 Li at 2.82 Å, 3 K (1 at 3.08, 1 at 3.11 and 1 at 3.43 Å) and 2 Rb at 3.19 and 3.22 Å"}, "lowest_mixture_of_other_formulas": [{"formula": "KCl", "space_group": "Fm-3m", "share_of_atoms": 0.5, "formation_energy_eV_per_atom": -2.288, "structure_is_from": "the Materials Project"}, {"formula": "Rb2LiCl3", "space_group": "Pnma", "share_of_atoms": 0.375, "formation_energy_eV_per_atom": -2.233, "structure_is_by_analogy": true}, {"formula": "RbCl", "space_group": "Pm-3m", "share_of_atoms": 0.125, "formation_energy_eV_per_atom": -2.282, "structure_is_from": "the Materials Project"}], "energy_above_that_mixture_meV_per_atom": 57}, "notes_on_the_results": {"notes": ["The RbCl in the mixture lies 5 meV per atom below its usual form, which is in space group Fm-3m (COD 9009736).", "No moments survive from a start with parallel spins.", "Whether the band gap is direct is left open, since the calculated cell is nearly 4 copies of a smaller one, whose bands it folds together."], "on_the_method": {"known_error": "On compounds with a large volume per atom in our tests, it missed measured formation enthalpies by 0.06 eV per atom and volumes by 1.7% on average. Its competing phases and elements may have used any of our builds. Put on one zero, their energies agreed within 0.13 meV per atom in nine of ten, but about one magnetic run in fifty ended in another state."}}, "run_times": {"relaxation_and_ground_state": ["The learned potential PET-MAD, first guess at the structure, which DFT may not use (16 atoms): 12 s on 4 vCPUs (Intel Xeon).", "r²SCAN+rVV10 single point (16 atoms, 24 k-points, spin-polarised): 9 s on 16 vCPUs (Intel Xeon).", "r²SCAN+rVV10 relaxation, 2 runs (16 atoms): 11 s (72 k-points, 2 steps) and 16 s (24 k-points, 6 steps) on 16 vCPUs (Intel Xeon).", "r²SCAN+rVV10 single point with band energies (16 atoms, 24 k-points, bands at 65 k-points): 14 s on 16 vCPUs (Intel Xeon).", "r²SCAN+rVV10 single point with band energies (16 atoms, 24 k-points, bands at 5 k-points): 22 s on 4 vCPUs (Intel Xeon).", "Together these used 16 vCPU-minutes."]}}